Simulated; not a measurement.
{"formula": "Fe5Zn3", "space_group": "Cmmm", "property": "magnetic moments under pressure", "method": {"name": "r²SCAN, from cells of slightly less and more volume with the shape and atoms relaxed, at 0 K", "program": "dft", "known_error": "In our tests of r²SCAN on three strongly magnetic metals, the net moment's fall with pressure was within 12% of the measured one in two of them, but three times too small in YFe₂, and in 29 crystals whose d ln m/d ln V was 1 or more, another meta-GGA found no magnetic order in half, and typically differed by a factor of two in the rest."}, "notes": ["The remaining notes are on the crystal's structure and ground state.", "r²SCAN puts the magnetic metals Cr, Fe and Co too low in energy beside many of their compounds, so one that has been made can seem unstable, most of all where that element is among its competing phases.", "r²SCAN can give a metal moments that are too large, or that the real one lacks, and can choose the wrong order."], "structure": {"cell": {"a": 7.532, "b": 7.38, "c": 3.553}, "sites": [["Fe", "2a", 0, 0, 0], ["Fe", "4e", 0.25, 0.25, 0], ["Fe", "4h", 0.2465, 0, 0.5], ["Zn", "2b", 0.5, 0, 0], ["Zn", "4j", 0, 0.2467, 0.5]], "relaxed_in": "r²SCAN", "starting_structure": "a calculated one from the Alexandria database"}, "values": {"log_moment_slope_with_log_volume": 0.7, "hydrostatic_bulk_modulus_GPa": 137}, "ground_state": {"method": "r²SCAN", "program": "dft", "energy_above_hull_meV_per_atom": 21, "magnetic_order": "ferromagnetic"}, "notes_on_the_results": {"notes": ["With 2% less and more volume (steps of 0.02 in ln V), and the shape and atoms relaxed, in the same magnetic order, the pressure changes by +2.83 and −2.65 GPa, which is a bulk modulus of 137 GPa. Each 1% of volume changes a by 0.67%, b by 0.24% and c by 0.09%.", "The integral of the spin density's size, which is 1.86 μB per atom, changes by −1.45% when squeezed and by +1.35% when stretched, so d ln m/d ln V is 0.70. The net moment changes by −0.170 and +0.152 μB per formula unit."]}, "run_times": {"this_property": ["r²SCAN relaxation in a fixed cell, 8 runs (8 atoms, 900 k-points, spin-polarised): from 15 s (1 step) to 25 s (3 steps) on 16 vCPUs (AMD EPYC), summing to 2.5 min."]}}